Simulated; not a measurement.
{"formula": "V6SnGe", "space_group": "Pm-3", "property": "magnetocrystalline anisotropy and orbital moments", "method": {"name": "r²SCAN with spin–orbit coupling, in the projected form, by second variation, summed by tetrahedra", "program": "dft", "known_error": "On 20 ferromagnetic metals in our tests, given their measured structures and orders, it had the measured easy direction for 16 and the anisotropy constant within a factor of two for 10, but another order can reverse its sign. r²SCAN has no unique form for spins that can tilt. On 60 random magnets with small cells, in the DFT code but with smearing, older PAW data and coarser k-meshes, the spin–orbit part in its multicollinear form, which we trust less, differed from the projected form's by a median of 21%, and had the other sign for 6. In the projected form, second variation came within 10% of self-consistent runs for 56 of the 58 of those that had both."}, "notes": ["The anisotropy is for 0 K, and includes the dipolar energy. We haven't tested the orbital moments against measurements."], "caution": "The crystal's structure or ground state is in some doubt; see the notes after the results.", "structure": {"cell": {"a": 4.844}, "sites": [["V", "6f", 0.262, 0, 0.5], ["Sn", "1a", 0, 0, 0], ["Ge", "1b", 0.5, 0.5, 0.5]], "relaxed_in": "r²SCAN", "starting_structure": "a calculated one from the Open Quantum Materials Database"}, "values": {"anisotropy_constant_MJ_per_m3": 0.024, "anisotropy_energy_meV_per_magnetic_atom": 0.0086, "easy_axis": "b", "hard_axis": "a", "direction_is_clear_of_the_k_point_error": true, "spin_magnetisation_T": 0.09, "orbital_moments_μB": {"spins along b": {"V": -0.006}, "spins along c": {"V": -0.005}}}, "ground_state": {"method": "r²SCAN", "program": "dft", "energy_above_hull_meV_per_atom": 40, "magnetic_order": "ferrimagnetic"}, "notes_on_the_results": {"notes": ["In the calculated order, spins are opposed in all of the V–V pairs at 2.31 Å and in all at 2.54 Å. The real crystal's pattern can be another.", "Spin–orbit coupling is added to the collinear state by second variation. In r²SCAN the spin moments within atomic spheres are V −0.63 to 0.77 μB.", "The easiest direction is b. Spins along c cost 0.0086 meV per magnetic atom more, and along a, the hardest, 0.0506. The barrier between the first two is K = 0.0242 MJ/m³, to within about 0.0041 from the k-points and how they are summed. The order has less symmetry than the crystal, and these directions are for one of its domains.", "In meV per magnetic atom, the energy along c less that along b is made of +0.0073 from spin–orbit coupling in second variation with smearing, +0.0014 from removing the smearing and −0.0001 from the dipolar fields between the atoms (without a sample's shape). Half the change in each element's spin–orbit energy is V +0.0073, Sn −0.0001, Ge +0.0000. That splits what two elements cause together equally between them, and would add up to the first part if second order were exact.", "Orbital moments are means over a site's atoms, projected on orthogonalised (Löwdin) atomic orbitals, in second variation, and positive where parallel to the atom's spin.", "The anisotropy field 2|K|/M would be 0.69 T and the hardness 1.97, but no field, magnetic hardness or energy product is given as a value where μ₀M is under 0.2 T.", "The dipolar part is summed over the spin density of the run without spin–orbit coupling. It leaves out each atom's field on itself, taking an atom to be all the points that lie nearest to it. With touching spheres as the atoms, it would be −0.0002 meV per magnetic atom, in place of −0.0001.", "In its projected form, r²SCAN sees the spin density only along the direction that is being tested, so a tilt of the spins away from that direction has no exchange field.", "The finest k-mesh has 1,728 points. The directions' energies are summed on it by tetrahedra, which have no smearing but converge more slowly with the k-mesh. The density, the spin and orbital moments and the elements' shares have a Gaussian smearing of 0.1 eV. The PAW data and the cutoff, of 429 eV, are the defaults of the DFT code.", "The remaining notes are on the crystal's structure and ground state.", "DFT often gives a metal weak moments that the real one lacks, so this one's may not be real.", "In its magnetic order, a distortion strains the crystal by up to 0.3% and shifts atoms by up to 0.02 Å, which is averaged out in the structure that is given."]}, "run_times": {"this_property": ["r²SCAN single point (16 atoms, 216 k-points, spin-polarised): 26 s on 8 vCPUs (Intel Xeon).", "NumPy and SciPy, dipolar sum over the spin density: 5 s on 8 vCPUs (Intel Xeon).", "r²SCAN single point with force-theorem magnetic anisotropy, continued from the converged state (16 atoms, 216 k-points, 1,728-point k-mesh for the non-self-consistent bands, spin-polarised): 4.1 min on 8 vCPUs (Intel Xeon).", "Together these used 37 vCPU-minutes."]}}